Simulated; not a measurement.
{"material": "amorphous Si₈₃B₁₇ oxide", "family": "silicate glasses and oxynitrides", "design": {"base": "Si", "second": "B", "second_percent": 17, "third": null, "third_percent": 0, "fourth": null, "fourth_percent": 0, "nitrogen": 0}, "nominal_atomic_percent": {"B": 5.83, "O": 65.69, "Si": 28.47}, "method": "One cell of this glass, which learned potentials quenched from the melt and DFT then relaxed. One cell's values scatter about the glass's. Springs kept the hot anions from pairing. So fast a quench leaves more disorder than a real glass has, and the composition may really crystallise or unmix. VASP then calculated the cells in r²SCAN+rVV10 at one k-point, without spin. A learned potential proposes how the ions follow a strain or a field, and directions in which it slides are pinned. That can leave one cell's modulus a fifth too high. The moduli are Voigt's averages, an upper bound. Neighbours are counted within 1.32 times the cation's usual distance to its three nearest anions, and their means are over the cations. The mean bond length averages each kind of bond's median. The formation energy is from the elements' crystals and molecules, with no correction. The electrons' responses are plain r²SCAN's. The spectrum is of independent electrons on a finer mesh, with the empty bands raised by HSE06's shift. Tauc's line is fitted where α is 30,000 to 200,000 per cm, and no gap is given where it ends well below the cells' lowest transitions. The index is at 633 nm, from ε∞ in a finite field, with that spectrum's dispersion.", "check_against_measurements": {"summary": "Against measurements on dense films and bulk glasses of oxides and oxynitrides, this method's mean error, and its root-mean-square error in a change, were: density 1% low and 5% (45 cases); Young's modulus 18% low and 21% (29 cases); index 1% high and 3% (34 cases); dielectric constant κ 3% low and 37% (76 cases); Tauc gap 13% low and 23% (31 cases, and 1 with no value). Over amorphous materials of all sorts, they were 1% high and 2% for 50 bond lengths, and 1% high and 13% for 53 coordination numbers. No formation energy or thermal conductivity was compared.", "properties": {"density": {"bar": "met", "least_change_taken_as_resolved": "12%"}, "Young's modulus": {"bar": "missed, with an error in a change of 21% (23% among films), against a bar of 11% and 64% for predicting no change", "least_change_taken_as_resolved": "26%"}, "refractive index": {"bar": "missed, with an error in a change of 4.1% among films, against a bar of 3.5% and 19% for predicting no change", "least_change_taken_as_resolved": "7%"}, "dielectric constant κ": {"bar": "missed, with an error in a change of 37% (45% among films), against a bar of 15% and 90% for predicting no change", "least_change_taken_as_resolved": "57%"}, "Tauc gap": {"bar": "missed, with an error in a change of 23%, against a bar of 9% and 39% for predicting no change", "least_change_taken_as_resolved": "26%"}, "mean bond length": {"bar": "missed, with an error in a change of 2.7% among films, against a bar of 2% and 22% for predicting no change", "least_change_taken_as_resolved": "4%"}, "mean coordination number": {"bar": "missed, with an error in a change of 13% (15% among films), against a bar of 10% and 69% for predicting no change", "least_change_taken_as_resolved": "17%"}}}, "atoms_in_the_cell": {"B": 6, "O": 67, "Si": 29}, "density_g_per_cm3": 2.231, "youngs_modulus_gpa": 59.192, "mean_coordination": 3.829, "mean_bond_length_angstrom": 1.585, "formation_energy_ev_per_atom": -2.913, "bulk_modulus_gpa": 36.755, "shear_modulus_gpa": 24.031, "failures": [], "structure_from_the_learned_potential": {"cubic_cell_side_angstrom": 11.336, "positions_angstrom": {"B": [[11.176, 1.24, 8.953], [3.647, 3.956, 9.444], [2.949, 8.902, 7.217], [10.321, 6.724, 11.067], [1.351, 0.838, 4.287], [3.214, 5.849, 11.056]], "O": [[4.552, 1.173, 2.803], [2.575, 5.362, 5.894], [10.464, 3.635, 0.617], [5.565, 10.754, 6.592], [0.739, 0.009, 3.391], [3.859, 8.225, 6.445], [7.864, 4.0, 0.767], [5.249, 6.747, 4.712], [2.196, 4.924, 3.373], [6.183, 1.788, 4.766], [1.843, 2.994, 6.673], [0.42, 6.408, 4.471], [0.722, 10.068, 1.052], [5.865, 6.825, 9.373], [9.541, 6.111, 0.665], [6.648, 11.02, 3.366], [6.92, 1.926, 2.047], [10.629, 9.654, 7.738], [2.255, 1.794, 3.861], [6.882, 8.401, 2.843], [1.061, 0.701, 5.612], [9.475, 9.976, 1.01], [9.29, 7.083, 4.109], [1.626, 8.566, 7.184], [4.773, 9.249, 4.188], [0.992, 1.084, 8.24], [5.393, 9.695, 1.324], [3.247, 4.549, 8.289], [3.424, 9.917, 8.011], [7.248, 9.328, 5.233], [6.566, 8.589, 7.645], [5.877, 4.236, 4.464], [11.026, 8.712, 5.345], [8.162, 10.644, 7.344], [4.422, 3.32, 6.3], [3.723, 4.671, 10.589], [8.785, 1.681, 0.085], [4.655, 5.377, 2.497], [5.044, 9.221, 10.204], [3.265, 3.23, 1.782], [8.474, 7.215, 8.765], [2.779, 7.404, 4.207], [2.608, 5.771, 0.938], [7.042, 10.894, 11.086], [2.316, 0.805, 1.44], [8.552, 4.891, 5.254], [9.039, 9.915, 9.757], [10.98, 8.369, 2.682], [9.99, 0.717, 8.527], [3.945, 2.622, 9.526], [9.468, 4.704, 2.813], [10.874, 7.939, 0.024], [5.254, 0.584, 8.782], [6.292, 2.339, 10.739], [7.596, 8.475, 0.253], [10.552, 6.12, 9.851], [3.428, 7.04, 10.41], [10.779, 7.045, 7.396], [11.041, 1.17, 1.302], [7.052, 3.405, 6.721], [11.21, 1.916, 10.136], [5.467, 7.215, 0.634], [3.33, 0.867, 6.955], [7.201, 5.877, 3.116], [9.201, 4.905, 7.795], [6.917, 5.979, 7.1], [4.567, 0.438, 11.165]], "Si": [[9.437, 10.553, 8.325], [1.803, 1.393, 6.881], [6.372, 8.365, 1.325], [5.461, 10.434, 11.231], [10.814, 9.043, 1.222], [5.029, 1.564, 10.069], [0.871, 0.167, 1.768], [9.784, 6.304, 8.44], [5.874, 3.137, 5.612], [6.906, 9.855, 6.717], [10.364, 2.081, 0.172], [3.048, 4.061, 6.749], [7.419, 2.439, 0.58], [0.031, 8.493, 6.918], [6.094, 1.187, 3.246], [7.952, 4.77, 6.739], [6.36, 9.532, 3.898], [3.187, 4.808, 2.119], [8.636, 5.642, 3.836], [5.72, 5.6, 3.675], [9.312, 4.606, 1.204], [6.945, 7.149, 8.22], [1.976, 6.019, 4.528], [10.785, 7.673, 4.129], [8.328, 9.878, 11.19], [3.112, 1.773, 2.46], [4.388, 11.183, 7.616], [4.95, 7.604, 10.451], [4.153, 7.923, 4.888]]}}, "structure_relaxed_by_dft": {"cubic_cell_side_angstrom": 11.325, "positions_angstrom": {"B": [[11.178, 1.24, 8.953], [3.656, 3.963, 9.431], [2.946, 8.89, 7.21], [10.308, 6.723, 11.055], [1.354, 0.83, 4.292], [3.201, 5.849, 11.045]], "O": [[4.559, 1.162, 2.79], [2.57, 5.371, 5.886], [10.461, 3.641, 0.622], [5.562, 10.744, 6.578], [0.741, 0.0, 3.394], [3.853, 8.211, 6.433], [7.859, 4.003, 0.766], [5.244, 6.732, 4.707], [2.191, 4.917, 3.372], [6.179, 1.776, 4.762], [1.839, 2.999, 6.669], [0.413, 6.411, 4.464], [0.72, 10.058, 1.048], [5.851, 6.819, 9.36], [9.519, 6.116, 0.661], [6.657, 11.001, 3.349], [6.924, 1.927, 2.048], [10.613, 9.635, 7.744], [2.267, 1.783, 3.865], [6.881, 8.383, 2.834], [1.07, 0.691, 5.619], [9.458, 9.975, 1.016], [9.271, 7.086, 4.12], [1.623, 8.55, 7.178], [4.777, 9.236, 4.179], [1.007, 1.091, 8.242], [5.374, 9.673, 1.329], [3.254, 4.561, 8.277], [3.426, 9.905, 8.003], [7.249, 9.311, 5.226], [6.561, 8.583, 7.638], [5.868, 4.22, 4.445], [11.013, 8.715, 5.343], [8.155, 10.641, 7.333], [4.411, 3.323, 6.283], [3.717, 4.669, 10.584], [8.786, 1.681, 0.091], [4.646, 5.376, 2.485], [5.031, 9.216, 10.198], [3.266, 3.223, 1.784], [8.464, 7.203, 8.76], [2.777, 7.401, 4.186], [2.591, 5.764, 0.938], [7.023, 10.892, 11.097], [2.319, 0.796, 1.441], [8.535, 4.885, 5.248], [9.019, 9.916, 9.75], [10.961, 8.365, 2.679], [9.991, 0.719, 8.52], [3.962, 2.628, 9.502], [9.47, 4.707, 2.816], [10.858, 7.94, 0.019], [5.256, 0.573, 8.779], [6.295, 2.331, 10.729], [7.585, 8.467, 0.244], [10.542, 6.111, 9.841], [3.412, 7.042, 10.399], [10.763, 7.033, 7.381], [11.035, 1.176, 1.318], [7.039, 3.395, 6.717], [11.208, 1.909, 10.14], [5.46, 7.197, 0.626], [3.337, 0.871, 6.948], [7.195, 5.867, 3.104], [9.189, 4.89, 7.793], [6.908, 5.973, 7.088], [4.55, 0.446, 11.157]], "Si": [[9.427, 10.55, 8.319], [1.809, 1.398, 6.881], [6.363, 8.346, 1.319], [5.44, 10.427, 11.232], [10.797, 9.039, 1.219], [5.029, 1.564, 10.058], [0.872, 0.164, 1.772], [9.775, 6.291, 8.431], [5.864, 3.128, 5.602], [6.904, 9.846, 6.708], [10.364, 2.085, 0.183], [3.043, 4.07, 6.74], [7.419, 2.44, 0.581], [0.031, 8.483, 6.916], [6.099, 1.178, 3.24], [7.94, 4.758, 6.736], [6.365, 9.516, 3.888], [3.179, 4.802, 2.115], [8.627, 5.642, 3.834], [5.714, 5.588, 3.663], [9.305, 4.612, 1.206], [6.936, 7.141, 8.212], [1.97, 6.02, 4.518], [10.767, 7.677, 4.127], [8.312, 9.877, 11.183], [3.118, 1.765, 2.461], [4.389, 11.171, 7.608], [4.935, 7.599, 10.437], [4.151, 7.911, 4.878]]}}, "run_times": ["melt and quench on the learned potential PET-MAD-S 1.6 (with VASP's single points, to correct its pressure), 3 runs (99 to 102 atoms): 2,491 to 2,743 s each on 4 vCPUs (Intel Xeon).", "r²SCAN+rVV10 relaxation in VASP, 6 runs (99 to 102 atoms): 306 to 498 s each on 16 vCPUs (AMD EPYC).", "r²SCAN response to a field in VASP, 4 runs (99 to 102 atoms): 847 to 1,536 s each on 16 vCPUs (AMD EPYC).", "r²SCAN+rVV10 force constants in VASP, 4 runs (99 to 102 atoms): 443 to 759 s each on 16 vCPUs (AMD EPYC, Intel Xeon).", "r²SCAN+rVV10 elastic constants in VASP, 6 runs (99 to 102 atoms): 660 to 1,003 s each on 16 vCPUs (AMD EPYC, Intel Xeon).", "HSE06 levels in VASP, 4 runs (99 to 102 atoms): 112 to 170 s each on 16 vCPUs (AMD EPYC).", "r²SCAN optical spectrum in VASP, 4 runs (99 to 102 atoms): 359 to 588 s each on 16 vCPUs (AMD EPYC, Intel Xeon).", "melt and quench on the learned potential PET-MAD-S 1.6, 3 runs (102 atoms): 3,012 to 5,733 s each on 4 vCPUs (AMD EPYC, Intel Xeon).", "r²SCAN response to a field in VASP (again, by damped steps, as the Born charges had missed their sum rule), 3 runs (102 atoms): 1,572 to 2,538 s each on 16 vCPUs (AMD EPYC)."]}